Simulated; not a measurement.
{"formula": "As2P", "space_group": "Cm", "property": "large polarons", "method": {"name": "r²SCAN+rVV10, by Fröhlich's model and Feynman's solution of it, from the band masses, the Born charges and the vibrations at Γ, with the response to a field in r²SCAN", "program": "dft", "known_error": "In our tests on six simple semiconductors and halides, the electrons' coupling lay within 20% of the value that follows from measurements in five (listed by Devreese, arXiv:cond-mat/0004497) and was half of it in CuCl (whose measured phonon we took from memory), and holes, edges of d or f bands and compounds of Pb, Bi or Po weren't tested."}, "notes": ["Spin–orbit coupling is left out. Where an edge is made of the levels of As, other than s levels, it can change that carrier's mass severalfold, and the other values change with the mass.", "Masses are in electron masses, at the polar phonons' energy from each band edge, and α is the Fröhlich coupling. The model leaves out short-range forces, which can trap a carrier whatever its α.", "Here k is in the reciprocal vectors of the cell that is given."], "caution": "Some of these results are doubtful; see the notes after them.", "values": {"electron_frohlich_coupling": null, "electron_polaron_binding_meV": null, "electron_polaron_mass_m_e": null, "hole_frohlich_coupling": null, "hole_polaron_binding_meV": null, "hole_polaron_mass_m_e": null, "mean_longitudinal_polar_phonon_meV": null}, "structure": {"cell": {"a": 11.093, "b": 3.514, "c": 8.303, "beta": 121.57}, "sites": [["As", "2a", 0, 0, 0], ["As", "2a", 0.1767, 0, 0.646], ["As", "2a", 0.3685, 0, 0.5766], ["As", "2a", 0.7871, 0, 0.3364], ["P", "2a", 0.5405, 0, 0.2168], ["P", "2a", 0.7522, 0, 0.869]], "relaxed_in": "r²SCAN+rVV10", "starting_structure": "a calculated one from the Alexandria database"}, "ground_state": {"method": "r²SCAN+rVV10", "program": "dft", "energy_above_hull_meV_per_atom": 41, "magnetic_order": "none"}, "notes_on_the_results": {"notes": ["A polar vibration is so soft that the coupling depends on small errors in the forces. The lowest polar one lies at 63 cm⁻¹, and its kinetic energy is 84% As and 16% P. Adding (2.5 meV)² to the square of each vibration's energy changes the coupling by more than our limit of 8%.", "ε∞ is 12.43 and ε₀ is 12.6, and 1/ε∞ − 1/ε₀, as a mean over directions, is 0.00123. The longitudinal polar modes that screen most lie between 8 and 40 meV. One mean stands for them only roughly. Of all this, only ε∞ counts as a value.", "Electrons, at a point near k = (0.84, 0.39, −0.29): the conductivity mass is 0.32, and α uses ⟨√m⟩² = 0.37. Summed over the polar modes, α is 0.02, and with a mean phonon of 15 meV the length √(ħ/2mω) is 26.0 Å. The polaron is bound by 0.38 meV, and its mass is 0.32. With the band's anisotropy, the coupling is taken to add to the polaron's mass as α = 0.03 would in a round band. By direction and band, the masses run from about 0.19 to 1.5 or more, so one mass stands for them only roughly. None of these numbers for the electrons counts as a value, since they rest on that soft vibration, and since in r²SCAN+rVV10 another valley at the zone-boundary point k = (1, 0, −0.5), or a flat stretch of the band, lies within 0.05 eV of their edge, and the model leaves that out.", "Holes, at the zone-boundary point k = (1, 0, −0.5): the conductivity mass is 0.32, and α uses ⟨√m⟩² = 0.40. Summed over the polar modes, α is 0.02, and with a mean phonon of 17 meV the length √(ħ/2mω) is 23.8 Å. The polaron is bound by 0.36 meV, and its mass is 0.32. With the band's anisotropy, the coupling is taken to add to the polaron's mass as α = 0.03 would in a round band. By direction and band, the masses run from about 0.16 to 2.2 or more, so one mass stands for them only roughly. None of these numbers for the holes counts as a value, since they rest on that soft vibration.", "With so narrow a calculated gap, ε∞ and a light band's mass can be far off, and the polarons' values with them.", "The remaining notes are on the crystal's structure and ground state.", "In r²SCAN+rVV10, a gap as narrow as this crystal's is often half the real one, or less."]}, "run_times": {"this_property": ["r²SCAN+rVV10 finite-difference Γ-point phonons with their ground state (6 atoms, 288 k-points): 2.1 min on 16 vCPUs (Intel Xeon).", "r²SCAN DFPT permittivity and Born charges with their ground state (6 atoms, 288 k-points, further k-points of its own for the field's response): 2.5 min on 16 vCPUs (Intel Xeon).", "r²SCAN+rVV10 single point with band energies (6 atoms, 180 k-points, bands at 393 k-points): 17 s on 16 vCPUs (Intel Xeon).", "r²SCAN+rVV10 single point with band energies, 4 runs (6 atoms, 180 k-points): from 5 s (bands at 1 k-point) to 10 s (bands at 105 k-points) on 4 vCPUs (AMD EPYC), summing to 28 s.", "Together these used 79 vCPU-minutes."]}}